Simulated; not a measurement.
{"property": "capture of carriers at a defect's level", "host": "α-quartz SiO₂", "formula": "SiO2", "space_group": "P3_221", "defect": "an interstitial O next to an interstitial O", "symbol": "O_i–O_i", "level": "(0/-1)", "series": ["Capture at the levels of O_i–O_i in α-quartz SiO₂", "Capture at the (0/-1) level of O_i in α-quartz SiO₂, alone and with a neighbouring defect"], "method": "Every value is calculated by DFT, and not measured, in our plane-wave PAW DFT code. Each is under its method's name: the screened hybrid HSE06; DD-r²SCAN, which is r²SCAN with a share of 1/ε∞ = 0.417 of unscreened exact exchange; the middle-range hybrid HISS; or plain r²SCAN, whose gap is too narrow. The cell has 144 sites, on r²SCAN's lattice, with one mean-value k-point and smooth cutoffs centred on 510 eV (HSE06 and HISS) and 540 eV (DD-r²SCAN and r²SCAN). Each charge's start came from a search of many sites, shapes and spins in r²SCAN and HSE06, on an earlier build. HSE06 relaxed those starts. To find two states that a downhill path joins, one charge's structure is then given the other charge and relaxed. Each method relaxed both states at those spins, and followed each along the line through the minima, with closed shells kept unpolarised. Lower electronic states were searched for at both minima's structures, and not at the other points. The points take a looser SCF tolerance than the default, which moved a test's energy by under 0.2 meV. Where the carrier leaves its orbital on the defect, the difference of the two curves is extended as a straight line. Levels have Kumagai and Oba's correction (Phys. Rev. B 89, 195205), and count from that method's own band edges. The ions beyond the cell are added, as a second vibration that a point charge displaces, to the relaxation energies, Huang–Rhys factors, light, barriers and cross-sections. Cross-sections follow Alkauskas, Yan and Van de Walle (Phys. Rev. B 90, 075202), on each method's anharmonic curves. All take HSE06's electron–phonon coupling with the bands within 26 meV of the edge, uncorrected for the cell's charge, and a point charge's Sommerfeld factor at HSE06's harmonic mean mass. That analysis is by our own code. There is no spin–orbit coupling, dispersion term, vibrational entropy or narrowing of the gap by vibrations.", "lab_check": {"result": "This kind missed most of the marks that were set before it was compared with measurements. Only its levels passed. The figures are HSE06's, mostly for Si, Ge and GaN, and no gate oxide or silicon nitride was checked.", "levels": "Passed in HSE06 and DD-r²SCAN, and missed in the other two. 55 of 57 were found, and missed by 0.13 eV on average (10% of the gap), and by up to 0.67. DD-r²SCAN's missed by 0.13, HISS's by 0.18 and r²SCAN's by 0.28. Differences within a host missed by 0.14 eV, which is 90% of their mean size, though those over 0.2 eV had the right sign in 93% of pairs. The only three in oxides (Ga₂O₃ and ZnO) were all about 0.4 eV too shallow (34 to 71% of their depth). HSE06's gaps of GaN and AlN are 8% too narrow, and the other hybrids' 5 to 16% too wide. Oxides' gaps may be further off.", "relaxation_energies": "Missed. 20 were too large by 0.17 eV on average (53% of the measured mean), as an offset and not a factor, and the other hybrids' were larger still. In GaN about 0.07 eV of that comes from how the measured ones are defined. Changes within a host were good to 28%, and those over 0.1 eV had the right sign in 96% of pairs. Ten phonon energies were 37% too low, largely as they leave out the ions beyond the cell.", "light": "Missed. All 16 energies were too low, by 0.45 eV on average (17%; DD-r²SCAN's missed by 12% and HISS's by 11%) and by up to 1.3 in ZnO, though changes over 0.2 eV within a host all had the right sign. Ten widths in GaN were within 11% on average, but their order was unreliable.", "cross_sections": "Missed badly. 30 of 44 got a value. The 16 that release under three times their relaxation energy were off by a median factor of 10, and by up to 10⁵. The other 14 were off by a median factor of about 6,000, and by up to 10¹⁰ or more, nearly all too low, as were all 7 at attractive centres.", "barriers": "Missed. The cross-sections' own had a value for only 11, which missed by 0.02 eV on average, or as much as their size. Of the 16 classical barriers on the curves, 8 were under 0.1 eV, and the rest were 0.12 to 2.3 eV. So a high barrier or a small cross-section here doesn't show that the real capture is slow."}, "known_error": "A random sample, of 69 levels of 25 defects, was repeated in HSE06 in a cell about twice as large, at one k-point. In gaps over 2 eV the levels moved by 0.3% of the gap on average, the relaxation energies by 1.5% of their mean and the barriers by 5% of theirs. In narrower gaps those were 1.3%, 7% and 27%, the last mostly in a few cases. Cross-sections typically moved under twofold, but at worst by over 10⁵ (in Ge). By the later, fuller set of those repeats, about one in nine distances between the minima, and one in seven Huang–Rhys factors, moved by 10% or more. Searching 26 crossings in all coordinates changed their barriers by about 20% of their mean, and lowered 5 by over 0.1 eV. In a small cell, VASP's HSE06 repeated 172 sums of the two relaxation energies to 0.3% of their mean in the wider gaps, and to 0.5% in the narrower. In one more it ended in another electronic state, and was 55% higher. A barrier that rests on an extended curve is rough. Searching 61 defects again, with three times the random moves, found a lower state at 7 of their 183 stable charges (4%).", "definitions": "Q is the mass-weighted distance along the straight line from the higher charge's minimum (x = 0) to the lower's (x = 1). A charge's relaxation energy is its energy at the other's structure above its own minimum. Its phonon energy is from the cell's curvature along Q about that minimum, and its Huang–Rhys factor counts the phonons in its relaxation. A barrier on the curves is the least classical energy at which the two states meet, with the carrier at its band's edge. Tunnelling or a crossing off the line can make a real activation energy far lower, and a repulsive centre's field adds to it. Marcus's is (released − λ)²/4λ, for the mean relaxation energy λ, where the two are within twofold. A capture is inverted if it releases more than the final charge's relaxation energy. Light's energies are vertical ones, between the level and that band's edge. They're given where they lie in the gap and both charges keep the carrier on the defect, and don't show that it glows. A width is at half height, for a Gaussian. It takes one vibration along the line for all those in the cell, and so is narrower than they would give wherever soft and stiff ones both take part. A cross-section is for direct capture by many phonons alone, into one final structure, and is the coefficient over √(3kT/m), with the density-of-states mass. It leaves out capture through excited or hydrogen-like states, other vibrations, Auger capture and light, so a real one can be far larger. The carrier is taken to be in its band, though many oxides trap holes by themselves. A host's atom between the sites, with an empty site beside it, has sometimes just swung aside by about 1 Å, with its bonds whole. A small v is a vacancy.", "notes_with_values_in_HSE06_unless_they_name_another_method": ["Some of these results are doubtful; see the notes after them."], "band_gap_eV": {"HSE06": 7.82, "DD-r²SCAN": 10.58, "HISS": 8.97, "r²SCAN": 6.61}, "level_above_valence_band_eV": {"HSE06": 4.27, "DD-r²SCAN": 6.22, "HISS": 5.06, "r²SCAN": 3.42}, "distance_between_the_minima_u½Å": {"HSE06": 7.42, "DD-r²SCAN": 6.99, "HISS": 7.18, "r²SCAN": 7.41}, "longest_move_of_an_atom_Å": {"HSE06": 0.72, "DD-r²SCAN": 0.63, "HISS": 0.66, "r²SCAN": 0.72}, "part_of_each_relaxation_energy_from_ions_beyond_the_cell_eV": 0.33, "states": [{"charge": 0, "net_spin_μB": 2, "structure_in_HSE06": "One O lies between the sites, with 1 O at 1.19 Å. One O lies between the sites, with 1 O at 1.19 Å. Those two atoms are 1.18 Å apart.", "relaxation_energy_eV": {"HSE06": 2.96, "DD-r²SCAN": 3.37, "HISS": 3.25, "r²SCAN": 2.54}, "phonon_energy_meV": {"HSE06": 24, "DD-r²SCAN": 25, "HISS": 24, "r²SCAN": 24}, "Huang_Rhys_factor": {"HSE06": 110.0, "DD-r²SCAN": 120.0, "HISS": 120.0, "r²SCAN": 95.0}}, {"charge": -1, "net_spin_μB": 1, "structure_in_HSE06": "One O lies between the sites, with 2 Si at 1.62 to 1.64 Å. One O lies between the sites, with 1 O at 1.29 Å and 1 Si at 1.93 Å. One O lies between the sites, with 1 O at 1.29 Å and 1 Si at 1.99 Å. A 2-fold site of O is empty, 1.22 Å from the O, 1.30 Å from the O and 1.29 Å from the O.", "relaxation_energy_eV": {"HSE06": 2.44, "DD-r²SCAN": 2.38, "HISS": 2.39, "r²SCAN": 2.33}, "phonon_energy_meV": {"HSE06": 30, "DD-r²SCAN": 29, "HISS": 29, "r²SCAN": 29}, "Huang_Rhys_factor": {"HSE06": 74.0, "DD-r²SCAN": 73.0, "HISS": 74.0, "r²SCAN": 72.0}}], "electron_capture": {"reaction": "O_i–O_i(0) + e⁻ → O_i–O_i(-1)", "centre": "neutral", "energy_released_eV": {"HSE06": 3.55, "DD-r²SCAN": 4.36, "HISS": 3.91, "r²SCAN": 3.18}, "Marcus's_barrier_eV": {"HSE06": 0.07, "DD-r²SCAN": 0.19, "HISS": 0.11, "r²SCAN": 0.06}, "emitted_light_eV": {"HSE06": 1.11, "DD-r²SCAN": 1.98, "HISS": 1.53, "r²SCAN": 0.85}, "its_width_at_0_K_eV": {"HSE06": 0.56, "DD-r²SCAN": 0.58, "HISS": 0.57, "r²SCAN": 0.55}, "absorbed_light_that_frees_the_carrier_eV": {"HSE06": 6.51, "DD-r²SCAN": 7.73, "HISS": 7.17, "r²SCAN": 5.72}, "doubts_on_the_cross_section": "With the coupling at O_i–O_i(0) instead, HSE06 gives 5.4e-20 cm².", "direct_multiphonon_cross_section_at_300_K_cm²": {"HSE06": 5.9e-18, "HISS": 7.7e-20, "r²SCAN": 5.9e-17}, "its_range_among_the_hybrids_in_decades": 1.9, "in_HSE06": {"coupling_eV_per_u½Å": 0.0071, "coupling_taken_at": "O_i–O_i(-1)", "Sommerfeld_factor_at_300_K": 1.0, "coefficient_at_300_K_cm³_per_s": 9.8e-11, "cross_section_cm²": {"150 K": 4.3e-18, "450 K": 9.5e-18}, "its_activation_energy_near_300_K_eV": 0.02}}, "hole_capture": {"reaction": "O_i–O_i(-1) + h⁺ → O_i–O_i(0)", "centre": "attractive", "energy_released_eV": {"HSE06": 4.27, "DD-r²SCAN": 6.22, "HISS": 5.06, "r²SCAN": 3.42}, "barrier_rests_on_an_extended_curve_in": "DD-r²SCAN and HISS", "barrier_on_the_curves_eV": {"HSE06": "not found, as the level stops moving"}, "Marcus's_barrier_eV": {"HSE06": 0.23, "DD-r²SCAN": 0.98, "HISS": 0.44, "r²SCAN": 0.1}, "emitted_light_eV": {"HSE06": 1.31, "DD-r²SCAN": 2.85, "HISS": 1.81, "r²SCAN": 0.89}, "its_width_at_0_K_eV": {"HSE06": 0.6, "DD-r²SCAN": 0.72, "HISS": 0.69, "r²SCAN": 0.53}, "absorbed_light_that_frees_the_carrier_eV": {"HSE06": 6.71, "DD-r²SCAN": 8.61, "HISS": 7.45, "r²SCAN": 5.75}, "doubts_on_the_cross_section": "An attractive centre often captures much faster through its hydrogen-like states.", "direct_multiphonon_cross_section_at_300_K_cm²": {"HISS": 1.5e-17, "r²SCAN": 5.8e-15}, "in_HSE06": {"coupling_eV_per_u½Å": 0.0081, "coupling_taken_at": "O_i–O_i(0)", "Sommerfeld_factor_at_300_K": 63.0}}, "agreement_between_methods": {"the_level_lies": {"in the gap's upper half": "HSE06, DD-r²SCAN, HISS and r²SCAN"}, "the_lower_barrier_on_the_curves_is": {"the electron's": "DD-r²SCAN and r²SCAN", "the hole's": "HISS"}, "the_electron's_capture_is": {"inverted": "HSE06, DD-r²SCAN, HISS and r²SCAN"}, "the_hole's_capture_is": {"inverted": "HSE06, DD-r²SCAN, HISS and r²SCAN"}, "range_of_λ_among_the_hybrids_as_percent_of_its_mean": 6}, "atoms_in_HSE06": {"orbital_that_takes_the_carrier": "By Löwdin's projections at x = 0.5 and one k-point, which can make like atoms differ, it has 46% on O1 (mostly p) and 41% on O2 (mostly p), and 0% on the half of the atoms that is furthest from the defect.", "bonds_and_near_distances_that_change_most_Å_from_0_to_-1": ["Si2–O1 2.815 → 1.932", "Si1–O2 2.614 → 1.994", "O1–O2 1.185 → 1.288", "Si1–O6 1.609 → 1.673", "Si2–O5 1.598 → 1.660", "Si2–O3 1.619 → 1.675"], "columns": "atom | place at x = 0, in Å from the defect's middle | move to x = 1, in Å | moments at x = 0 and 1, in μB | Bader charges likewise", "nearest_atoms": ["O1 | 0.22 0.38 0.40 | 0.65 -0.28 0.12 | 0.97 0.44 | 0.00 -0.46", "O2 | -0.22 -0.38 -0.40 | 0.55 -0.27 0.02 | 0.91 0.48 | -0.06 -0.43", "O3 | 2.07 1.87 0.81 | -0.14 0.22 -0.10 | 0.01 0.02 | -1.67 -1.66", "O4 | 2.29 -0.45 -0.64 | 0.35 0.03 -0.37 | 0.00 0.00 | -1.68 -1.66", "Si1 | 1.75 -1.63 -1.59 | -0.10 0.07 0.00 | 0.01 0.01 | 3.35 3.34", "Si2 | 3.01 0.68 0.24 | -0.33 0.00 -0.04 | 0.01 0.01 | 3.35 3.34", "O5 | 4.07 1.35 -0.75 | -0.12 0.13 0.25 | 0.00 0.00 | -1.67 -1.66", "O6 | 3.03 -2.21 -2.37 | -0.20 -0.07 -0.15 | 0.00 0.00 | -1.67 -1.66"]}, "curves_in_HSE06": {"columns": "x | Q in u½Å | the cell's energy in eV above its own minimum, of O_i–O_i(0) | of O_i–O_i(-1). Brackets mark a point that the curve leaves out, as one charge's electrons are changing their state there or before it, and a dash one that wasn't obtained.", "points": ["-0.75 | -5.56 | 2.609 | (6.178)", "-0.56 | -4.17 | 1.413 | 4.771", "-0.38 | -2.82 | 0.618 | 3.665", "-0.20 | -1.50 | 0.166 | 2.830", "0.00 | 0.00 | 0.000 | 2.107", "0.17 | 1.24 | 0.098 | 1.627", "0.33 | 2.47 | 0.367 | 1.201", "0.50 | 3.71 | 0.774 | 0.800", "0.67 | 4.95 | 1.294 | 0.427", "0.83 | 6.18 | 1.919 | 0.129", "1.00 | 7.42 | 2.631 | 0.000", "1.18 | 8.77 | (3.377) | 0.228", "1.29 | 9.55 | (3.828) | 0.633", "1.41 | 10.45 | – | 1.435", "1.53 | 11.31 | – | 2.634"]}, "host_crystal": {"primitive_cell_Å": ["4.9192 0.0000 0.0000", "-2.4596 4.2602 0.0000", "0.0000 0.0000 5.4160"], "supercell_matrix": [[-2, 1, 0], [-2, -3, 0], [2, 1, 2]], "nearest_image_Å": 13, "means_over_directions_in_r²SCAN": {"optical_permittivity": 2.4, "static_permittivity": 4.5, "mean_longitudinal_optical_phonon_meV": 124}, "masses_of_one_band_and_valley_in_HSE06": {"electron": {"density_of_states": 0.49, "harmonic_mean": 0.49}, "hole": {"density_of_states": 4.2, "harmonic_mean": 3.0}}}, "notes_on_the_results": {"notes_with_values_in_HSE06_unless_they_name_another_method": ["This O_i–O_i(-1) lies 0.03 eV above the lowest that was found at that charge. The level between the two charges' lowest states is at 4.25 eV from the valence band's edge.", "In HSE06 the level stops moving along the line before it reaches the valence band. An excited state, which an extended curve may follow, or other motions could still take it there, so this doesn't show that holes are captured slowly.", "In HSE06, DD-r²SCAN, HISS and r²SCAN an atom moves by over 0.6 Å, so one straight vibration describes the change only roughly.", "In DD-r²SCAN an atom ended over 0.25 Å from its start, so the values are for another structure than HSE06's.", "A level that involves a strongly relaxed state can depend on the cell. "]}, "run_times": ["HSE06 relaxation and search for lower electronic states in our DFT code, 3 runs (146 atoms): 19 to 27 s each on one H100.", "HSE06 in our DFT code: both charges' relaxations, the points of both curves, and the searches for lower electronic states (146 atoms): 223 s on one H100.", "HSE06 relaxation of the perfect supercell, and band edges in the primitive cell, in our DFT code (144 atoms): 15 s on one H200.", "HSE06 electron–phonon couplings with the band edges in our DFT code (146 atoms): 131 s on one H100.", "DD-r²SCAN in our DFT code: both charges' relaxations, the points of both curves, and the searches for lower electronic states (146 atoms): 374 s on one H100.", "DD-r²SCAN relaxation of the perfect supercell, and band edges in the primitive cell, in our DFT code (144 atoms): 14 s on one H200.", "HISS in our DFT code: both charges' relaxations, the points of both curves, and the searches for lower electronic states (146 atoms): 267 s on one H100.", "HISS relaxation of the perfect supercell, and band edges in the primitive cell, in our DFT code (144 atoms): 24 s on one H200.", "r²SCAN in our DFT code: both charges' relaxations, the points of both curves, and the searches for lower electronic states (146 atoms): 988 s on 32 vCPUs (AMD EPYC 9755).", "r²SCAN relaxation of the perfect supercell, and band edges in the primitive cell, in our DFT code (144 atoms): 10 s on 32 vCPUs (AMD EPYC)."]}